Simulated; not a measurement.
{"formula": "Li3La2CeS6", "space_group": "C2/m", "property": "orbital make-up of the electronic states", "method": {"name": "r²SCAN, with Löwdin's projections of the states", "program": "our DFT code", "known_error": "In our tests on 61 crystals, our DFT code and VASP agreed within 0.05 eV on a centre and 1 point on a share nine times in ten, but another choice of orbitals often changes a share by 10 to 60% of itself, and typically moves a centre by 0.1 eV, or by 0.3 for an early metal's d and 0.7 for a metal's p."}, "notes": ["Our DFT code projects the states on free atoms' orbitals, made orthogonal by Löwdin's method, and our own script averages over energy, so counts and shares are approximate.", "A shell's centre is the mean energy of the middle 80% of its filled states, over all its element's atoms, and its marks are the means around their 10% and 90% points. Its count includes its share of the bonds, so a formally empty shell has one too.", "The shares of the highest filled and the lowest empty state are means over any states that are degenerate with them. Those within 0.3 eV can differ, since a flatter band nearby can outweigh that state.", "The rest of the states lies in shells that aren't named, such as most elements' outer s, or in no orbital, as between the atoms. Most metals' empty p shells aren't projected on, so their neighbours' counts and shares take in part of that weight.", "The d shells of La and Ce are wide enough to take in part of the neighbours' states, so their weight in the filled states can be too high.", "The f shell of La is empty in the free atom, so its count is mixed in from other states, and its weight in the filled states depends much on the projection.", "These states are calculated without spin–orbit coupling, which would split Ce 4f.", "The remaining notes are on the crystal's structure and ground state.", "r²SCAN leaves the 4f electron of trivalent Ce at the Fermi level, which can make an insulator a metal. A partly filled 4f shell has several states in r²SCAN, and a calculation can end in one that is up to 0.1 eV per atom above the lowest.", "Beside the open 4f shell of trivalent Ce, Eu or Yb, the gap in r²SCAN usually opens at the 4f levels, and was 4 to 8 times too narrow in our tests on five oxides.", "r²SCAN can choose the wrong magnetic order, or give one to a crystal that really has none."], "caution": "The crystal's structure or ground state is in some doubt; see the notes after the results.", "values": {"filled_shells": {"La 5d": {"electrons_per_atom": 1.7, "centre_eV": null, "lower_mark_eV": null, "upper_mark_eV": -2.7}, "La 4f": {"electrons_per_atom": 0.2, "centre_eV": -2.64, "lower_mark_eV": -3.7, "upper_mark_eV": -2.1}, "Ce 5d": {"electrons_per_atom": 1.8, "centre_eV": null, "lower_mark_eV": null, "upper_mark_eV": -2.7}, "Ce 4f": {"electrons_per_atom": 1.2, "centre_eV": -0.3, "lower_mark_eV": -2.6, "upper_mark_eV": 0.0}, "S 3p": {"electrons_per_atom": 4.8, "centre_eV": -3.18, "lower_mark_eV": -4.2, "upper_mark_eV": -2.3}}, "shares_within_0.3_eV_of_the_valence_band_top_percent": {"Ce 4f": 98, "La 5d": 1}, "shares_within_0.3_eV_of_the_conduction_band_bottom_percent": {"Ce 4f": 43, "La 5d": 32, "Ce 5d": 12, "S 3p": 6, "La 4f": 2, "the rest": 5}, "shares_of_the_highest_filled_state_percent": {"Ce 4f": 99}, "shares_of_the_lowest_empty_state_percent": {"La 5d": 56, "Ce 5d": 27, "S 3p": 9, "the rest": 8}, "other_spins_edge_below_the_valence_band_top_eV": 1.86, "other_spins_edge_above_the_conduction_band_bottom_eV": 0.06, "top_and_bottom_have_opposite_spins": false}, "structure": {"cell": {"a": 7.172, "b": 12.439, "c": 6.641, "beta": 110.99}, "sites": [["Li", "2a", 0, 0, 0], ["Li", "4g", 0, 0.3402, 0], ["La", "4h", 0, 0.1672, 0.5], ["Ce", "2d", 0, 0.5, 0.5], ["S", "4i", 0.2549, 0, 0.7563], ["S", "8j", 0.2499, 0.3352, 0.7565]], "relaxed_in": "r²SCAN", "starting_structure": "a calculated one from the Alexandria database"}, "ground_state": {"method": "r²SCAN", "program": "our DFT code", "energy_above_hull_meV_per_atom": 56, "magnetic_order": "ferromagnetic", "kind_of_order_is_decided_in_this_method": false}, "notes_on_the_results": {"notes": ["Part of La 5d lies far down, among the s bands, which pull its lower mark down to −12.5 eV, and can pull its centre too, which comes out at −4.47 eV, so neither is given as a value.", "Part of Ce 5d lies far down, among the s bands, which pull its lower mark down to −12.6 eV, and can pull its centre too, which comes out at −4.49 eV, so neither is given as a value.", "Energies are from the valence-band top, and states are counted down to −12 eV, or −17 for La 5d, Ce 5d and S 3p. A shell may have gaps between its marks, so its centre is a mean and needn't be a level. Weight in a distant band can pull a mark far out, and the centre too.", "The remaining notes are on the crystal's structure and ground state.", "The magnetic order is undecided, since the lowest states are too close to rank with confidence."]}, "run_times": {"this_property": ["Our DFT code, r²SCAN single point with density of states (12 atoms, 5×5×5 k-mesh, 900-point k-mesh for the density of states, spin-polarised): 95 s on 16 vCPUs (Intel Xeon)."]}}